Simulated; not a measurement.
{"formula": "Ca5MgCu", "space_group": "P4/mmm", "property": "relaxed structure and formation energy", "method": {"name": "r²SCAN", "program": "dft", "known_error": "On alloys and other crystals with few anions or none in our tests, it missed measured formation enthalpies by 0.05 eV per atom and volumes by 1.5% on average. Its competing phases and elements may have used any of our builds. Put on one zero, their energies agreed within 0.13 meV per atom in nine of ten, but about one magnetic run in fifty ended in another state."}, "notes": ["A learned potential took the relaxation's first steps, and DFT finished it. No distortion of lower symmetry was looked for, except any that an order of spins or orbitals brings, so the crystal may be unstable against one.", "The hull is built from a list of measured and predicted phases of these elements, in the same method. Most of those were relaxed by a learned potential and then loosely by DFT, which in a few left the potential's cell as it was.", "In our tests the cohesive energies of 22 transition metals missed by 0.4 eV per atom on average, and a compound carries its elements' errors in proportion.", "The states at the Fermi level are averaged over about 0.1 eV.", "A label such as Ca1 counts that element's sites, in the structure's order.", "The formation energy is relative to fcc Ca, hcp Mg and fcc Cu.", "Our list of phases has no other structure of this formula, so none was compared."], "structure": {"cell": {"a": 5.067, "c": 9.144}, "sites": [["Ca", "1a", 0, 0, 0], ["Ca", "4i", 0, 0.5, 0.3074], ["Mg", "1c", 0.5, 0.5, 0], ["Cu", "1b", 0, 0, 0.5]], "relaxed_in": "r²SCAN", "before_relaxation": {"source": "a calculated one from the Alexandria database", "space_group": "P4/mmm", "cell": {"a": 5.101, "c": 9.041}, "sites": [["Ca", "1a", 0, 0, 0], ["Ca", "4i", 0, 0.5, 0.3041], ["Mg", "1c", 0.5, 0.5, 0], ["Cu", "1b", 0, 0, 0.5]]}}, "values": {"formation_energy_eV_per_atom": 0.027, "energy_above_hull_meV_per_atom": 91, "cohesive_energy_eV_per_atom": 2.26, "band_gap_eV": 0.0, "states_at_fermi_level_per_eV_per_atom": 0.96, "unenhanced_sommerfeld_coefficient_mJ_per_K2_per_mol_of_atoms": 2.27, "density_g_per_cm3": 2.04, "volume_Å3_per_atom": 33.54, "magnetic_order": "none", "dimensions_of_bonding": 3, "is_polar": false, "nearest_neighbours_Å": {"Ca–Cu": 3.09, "Ca–Mg": 3.58}, "neighbours": {"Ca1": "4 Mg at 3.58 Å and 8 Ca at 3.78 Å [cuboctahedron]", "Ca2": "2 Cu at 3.09 Å (110° apart), 7 Ca (1 at 3.52, 4 at 3.58 and 2 at 3.78 Å) and 2 Mg at 3.78 Å", "Mg": "12 Ca (4 at 3.58 and 8 at 3.78 Å) [cuboctahedron]", "Cu": "8 Ca at 3.09 Å [cube]"}, "lowest_mixture_of_other_formulas": [{"formula": "Ca2Cu", "space_group": "Pnma", "share_of_atoms": 0.429, "formation_energy_eV_per_atom": -0.084, "structure_is_from": "the Materials Project"}, {"formula": "Ca", "share_of_atoms": 0.357}, {"formula": "CaMg2", "space_group": "P6_3/mmc", "share_of_atoms": 0.214, "formation_energy_eV_per_atom": -0.131, "structure_is_from": "the Materials Project"}], "energy_above_that_mixture_meV_per_atom": 91}, "notes_on_the_results": {"notes": ["Weak moments appear on a coarse mesh of k-points, but not on the finest."]}, "run_times": {"relaxation_and_ground_state": ["The learned potential PET-MAD, first guess at the structure, which DFT may not use (7 atoms): 11 s on 4 vCPUs (Intel Xeon).", "r²SCAN single point, 6 runs (7 atoms): from 6 s (128 k-points, light settings) to 70 s (384 k-points, spin-polarised) on 4 vCPUs (AMD EPYC), summing to 2.7 min.", "r²SCAN relaxation, 2 runs (7 atoms, 150 k-points, spin-polarised, 4 steps): 19 to 26 s each on 16 vCPUs (Intel Xeon).", "r²SCAN single point with band energies (7 atoms, 192 k-points, bands at 108 k-points): 12 s on 4 vCPUs (AMD EPYC).", "Together these used 24 vCPU-minutes."]}}